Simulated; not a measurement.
{"material": "amorphous In₃₈Zn₃₆Ga₂₆ oxide", "nominal_atomic_percent": {"Ga": 11.21, "In": 16.38, "O": 56.9, "Zn": 15.52}, "how_its_cells_were_made": "The learned potential PET-MAD-S 1.6 cooled 6 melts of about 102 atoms (starting temperature 3100 to 3500 K) at 68 to 77 K/ps, with its pressure corrected to DFT's, to 45% of their starting temperature, and then to 300 K in a few ps. VASP, in r²SCAN+rVV10 without spin, then relaxed each glass's atoms and volume at 0 K. Springs kept the hot anions from pairing. So fast a quench leaves more disorder than a real glass has, and the composition may really crystallise or unmix.", "cell": "Number 5 of 6. One cell's values scatter about the glass's.", "atoms_in_the_cell": {"Ga": 12, "In": 16, "O": 58, "Zn": 16}, "structure": {"method": "A learned potential's quench, last relaxed in r²SCAN+rVV10 by our DFT code.", "cubic_cell_side_angstrom": 10.818, "positions_angstrom": {"Ga": [[5.45, 9.56, 4.02], [4.02, 3.35, 2.04], [9.48, 3.22, 9.07], [5.64, 7.22, 9.51], [9.3, 6.83, 5.81], [1.28, 6.42, 5.96], [2.54, 10.08, 9.36], [1.57, 4.56, 8.53], [10.5, 0.03, 9.59], [7.62, 9.35, 0.32], [1.46, 1.75, 7.31], [10.58, 1.17, 4.22]], "In": [[3.3, 0.87, 4.52], [1.2, 3.74, 3.07], [6.71, 4.76, 3.99], [2.2, 0.62, 1.59], [4.07, 6.18, 3.48], [3.57, 8.31, 6.7], [0.48, 9.58, 6.24], [9.97, 3.85, 5.95], [7.14, 1.52, 4.07], [0.29, 7.5, 8.83], [8.98, 1.71, 0.95], [2.1, 8.59, 3.59], [5.65, 10.73, 7.0], [6.77, 4.33, 0.74], [9.89, 9.7, 2.31], [4.6, 2.56, 9.18]], "O": [[5.12, 2.92, 0.34], [1.1, 9.66, 2.15], [8.49, 8.37, 1.61], [5.4, 5.85, 5.22], [0.4, 1.09, 0.26], [8.38, 2.11, 5.79], [7.11, 10.3, 3.57], [9.45, 0.86, 2.71], [10.2, 3.02, 3.96], [0.49, 3.32, 7.45], [3.97, 9.8, 8.18], [8.03, 7.11, 7.26], [1.31, 0.33, 8.49], [5.58, 7.83, 3.05], [6.04, 10.19, 0.85], [0.94, 4.81, 4.99], [7.78, 5.45, 2.34], [7.73, 10.24, 6.79], [2.84, 7.13, 4.97], [3.84, 9.84, 3.06], [8.53, 4.1, 7.76], [9.56, 6.66, 9.92], [5.22, 4.79, 2.23], [2.88, 2.09, 6.19], [1.65, 6.04, 9.75], [2.58, 2.95, 8.95], [1.43, 8.84, 10.12], [5.48, 3.75, 7.77], [5.0, 7.04, 7.78], [7.17, 2.31, 2.07], [2.29, 3.07, 1.34], [10.07, 10.09, 4.5], [10.58, 6.06, 7.12], [4.16, 1.58, 2.58], [3.2, 4.16, 3.69], [2.62, 5.25, 7.07], [9.06, 10.5, 0.1], [5.8, 0.91, 8.79], [1.6, 8.02, 7.26], [8.73, 5.22, 4.94], [6.89, 8.71, 9.54], [5.38, 8.89, 5.79], [0.13, 0.94, 6.15], [2.39, 9.88, 5.36], [6.13, 3.11, 4.92], [0.16, 3.95, 9.85], [8.45, 3.36, 10.67], [2.91, 7.27, 2.07], [0.13, 5.18, 2.0], [6.62, 5.76, 10.0], [7.99, 7.73, 4.72], [10.09, 9.43, 8.24], [5.27, 0.54, 5.08], [1.5, 1.41, 3.49], [3.38, 0.24, 10.69], [4.37, 8.04, 10.56], [0.07, 7.67, 5.07], [9.48, 1.4, 8.82]], "Zn": [[9.06, 0.84, 7.04], [1.44, 2.62, 10.5], [2.51, 7.33, 0.14], [6.98, 3.2, 6.74], [4.63, 5.26, 7.04], [10.65, 5.52, 0.19], [9.52, 5.08, 3.15], [8.23, 5.81, 8.78], [2.64, 3.9, 5.6], [5.15, 10.19, 9.9], [5.68, 1.19, 1.37], [6.46, 7.27, 6.09], [8.22, 8.86, 8.12], [8.25, 9.61, 4.99], [4.57, 8.66, 1.56], [7.46, 7.38, 2.86]]}}, "density": {"method": "The volume that VASP's r²SCAN+rVV10 gave after the learned potential's quench.", "known_error": "It was 4% from the measured density (root mean square) in 45 oxide glasses and dense films.", "g_per_cm3": 6.1}, "thermal_conductivity": {"method": "Calculated by the harmonic theory of Allen and Feldman, in r²SCAN+rVV10 without spin, by our plane-wave PAW DFT code. That relaxed the cell's atoms again at its volume, to 0.003 eV/Å, and found its force constants by perturbation theory, at 500 eV and Γ. They were interpolated to 4×4×4 wavevectors, with the long-ranged forces of the Born charges. A mode's diffusivity sums its couplings to the others by the heat flux, and we gave that sum's delta function a Gaussian's standard deviation of 0.99 meV, which is four spacings of the lower half of the modes. The modes have Bose–Einstein statistics, and the structure is frozen at every temperature. Anharmonicity, the long free paths of sound waves, any electrons' heat and a film's interfaces are left out.", "known_error": "It usually reads low, and it failed its check on films. For about 55 bulk oxide glasses at room temperature, it gave a median 0.8 of the measured value, and 0.65 to 1.1 for eight in ten. About a quarter of those were measured as diffusivities, which we multiplied by our own heat capacities. For 19 oxide and nitride films the median was 0.8 too, but that range was 0.5 to 1.6, and it predicted the changes between one laboratory's films no better than assuming none. In–Zn and In–Ga–Zn oxides read 0.45 to 0.75, and no oxide of Hf or Zr could be checked. Other temperatures are nearly unchecked, and the cold values can be much lower still, as Si₃N₄'s was at 100 K.", "at_300_k_w_per_m_k": 0.777, "along_x_y_and_z_at_300_k_w_per_m_k": [0.797, 0.741, 0.795], "by_temperature_w_per_m_k": {"100 K": 0.44, "150 K": 0.576, "200 K": 0.669, "250 K": 0.733, "300 K": 0.777, "400 K": 0.831, "500 K": 0.859, "600 K": 0.876}}, "dielectric_response": {"method": "Perturbation theory in r²SCAN+rVV10 by our DFT code, on a shifted 2×2×2 mesh, with the ions' part from the harmonic modes at Γ. One soft mode can dominate that part in a cell.", "known_error": "These weren't themselves checked against measurements. In 356 oxide cells both constants were a median 2% above those of a method in VASP, whose static constant erred by about 25% against measured oxides. That one was 1.6 to 1.8 times too high for five of nine films with much La or Zr, and only 0.4 to 0.6 of the four highest measured constants, those of Nb₂O₅, SrTa₂O₆, LaLuO₃ and a bismuth borate.", "electronic_dielectric_constant": 4.21, "static_dielectric_constant": 13.7, "mean_born_charges_e": {"Ga": 2.98, "In": 3.22, "O": -2.09, "Zn": 2.1}}, "run_times": ["r²SCAN+rVV10 relaxation, perturbation theory with a field and Allen–Feldman sums in our DFT code (102 atoms): 682 s on 16 vCPUs (AMD EPYC)."]}